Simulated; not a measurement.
{"formula": "C5H9NO6P2S", "space_group": "P-1", "property": "electric field gradients and quadrupole couplings", "method": {"name": "r²SCAN+rVV10", "program": "dft", "known_error": "In our tests on 74 crystals, 83 quadrupole couplings of various elements lay typically 10% from the measured ones, and within 25% four times in five, though small ones can be far off."}, "notes": ["The gradients are for atoms at rest. Vzz is the tensor's principal value of largest size. A coupling is the size of eQVzz/h, for the isotope's tabulated quadrupole moment Q (Stone, IAEA, INDC(NDS)-0833, 2021). A site's number counts its element's sites in the structure's order.", "Our tests had no ²H, and no ¹⁴N in a molecule. Where water or a CH₃, NH₃ or NH₄ group turns, a measured coupling is an average, and can be far smaller.", "The remaining notes are on the crystal's structure and ground state.", "In a crystal of molecules, the gap in r²SCAN+rVV10 was typically 35 to 45% narrower than by G₀W₀ in our tests."], "caution": "Some of these results are doubtful; see the notes after them.", "values": {"sites": {"C1": {"Vzz_1e21_V_per_m2": -1.77, "asymmetry": 0.92}, "C2": {"Vzz_1e21_V_per_m2": -2.22, "asymmetry": 0.68}, "C3": {"Vzz_1e21_V_per_m2": 0.98, "asymmetry": 0.41}, "C4": {"Vzz_1e21_V_per_m2": -2.76, "asymmetry": 0.07}, "C5": {"Vzz_1e21_V_per_m2": -2.72, "asymmetry": 0.08}, "H1": {"Vzz_1e21_V_per_m2": 2.63, "asymmetry": 0.07, "isotope": "2H", "quadrupole_coupling_size_MHz": 0.182, "highest_NQR_line_MHz": 0.139}, "H2": {"Vzz_1e21_V_per_m2": 2.67, "asymmetry": 0.05, "isotope": "2H", "quadrupole_coupling_size_MHz": 0.184, "highest_NQR_line_MHz": 0.14}, "H3": {"Vzz_1e21_V_per_m2": 2.04, "asymmetry": 0.18, "isotope": "2H", "quadrupole_coupling_size_MHz": 0.141, "highest_NQR_line_MHz": 0.112}, "H4": {"Vzz_1e21_V_per_m2": 2.01, "asymmetry": 0.11, "isotope": "2H", "quadrupole_coupling_size_MHz": 0.139, "highest_NQR_line_MHz": 0.108}, "H5": {"Vzz_1e21_V_per_m2": 2.78, "asymmetry": 0.08, "isotope": "2H", "quadrupole_coupling_size_MHz": 0.192, "highest_NQR_line_MHz": 0.148}, "H6": {"Vzz_1e21_V_per_m2": 2.67, "asymmetry": 0.04, "isotope": "2H", "quadrupole_coupling_size_MHz": 0.185, "highest_NQR_line_MHz": 0.14}, "H7": {"Vzz_1e21_V_per_m2": 2.13, "asymmetry": 0.14, "isotope": "2H", "quadrupole_coupling_size_MHz": 0.147, "highest_NQR_line_MHz": 0.115}, "H8": {"Vzz_1e21_V_per_m2": 2.67, "asymmetry": 0.13, "isotope": "2H", "quadrupole_coupling_size_MHz": 0.184, "highest_NQR_line_MHz": 0.144}, "H9": {"Vzz_1e21_V_per_m2": 2.85, "asymmetry": 0.06, "isotope": "2H", "quadrupole_coupling_size_MHz": 0.197, "highest_NQR_line_MHz": 0.15}, "P1": {"Vzz_1e21_V_per_m2": -3.31, "asymmetry": 0.56}, "P2": {"Vzz_1e21_V_per_m2": 3.61, "asymmetry": 0.52}, "O1": {"Vzz_1e21_V_per_m2": 7.88, "asymmetry": 0.1, "isotope": "17O", "quadrupole_coupling_size_MHz": 4.88, "highest_NQR_line_MHz": 1.46}, "O2": {"Vzz_1e21_V_per_m2": 10.9, "asymmetry": 0.72, "isotope": "17O", "quadrupole_coupling_size_MHz": 6.76, "highest_NQR_line_MHz": 1.87}, "O3": {"Vzz_1e21_V_per_m2": 11.2, "asymmetry": 0.71, "isotope": "17O", "quadrupole_coupling_size_MHz": 6.91, "highest_NQR_line_MHz": 1.92}, "O4": {"Vzz_1e21_V_per_m2": 11.6, "asymmetry": 0.64, "isotope": "17O", "quadrupole_coupling_size_MHz": 7.2, "highest_NQR_line_MHz": 2.02}, "O5": {"Vzz_1e21_V_per_m2": 8.32, "asymmetry": 0.27, "isotope": "17O", "quadrupole_coupling_size_MHz": 5.15, "highest_NQR_line_MHz": 1.52}, "O6": {"Vzz_1e21_V_per_m2": 8.36, "asymmetry": 0.05, "isotope": "17O", "quadrupole_coupling_size_MHz": 5.17, "highest_NQR_line_MHz": 1.55}, "N": {"Vzz_1e21_V_per_m2": 2.93, "asymmetry": 0.28, "Vzz_axis": "at 88° to the line to its nearest atom, an H", "isotope": "14N", "quadrupole_coupling_size_MHz": 1.45, "highest_NQR_line_MHz": 1.19}, "S": {"Vzz_1e21_V_per_m2": 15.9, "asymmetry": 0.25, "isotope": "33S", "quadrupole_coupling_size_MHz": 26.7, "highest_NQR_line_MHz": 13.5}}}, "structure": {"cell": {"a": 7.158, "b": 8.345, "c": 8.826, "alpha": 109.44, "beta": 107.33, "gamma": 97.45}, "sites": [["C", "2i", 0.0805, 0.1894, 0.3929], ["C", "2i", 0.1749, 0.1522, 0.2607], ["C", "2i", 0.2267, 0.3179, 0.5741], ["C", "2i", 0.2666, 0.9829, 0.0478], ["C", "2i", 0.3321, 0.1428, 0.0483], ["H", "2i", 0.0151, 0.0644, 0.3942], ["H", "2i", 0.0442, 0.7526, 0.6476], ["H", "2i", 0.108, 0.8823, 0.1833], ["H", "2i", 0.2381, 0.6599, 0.4096], ["H", "2i", 0.2707, 0.8563, 0.9642], ["H", "2i", 0.2925, 0.4395, 0.566], ["H", "2i", 0.3106, 0.5877, 0.9723], ["H", "2i", 0.3854, 0.9503, 0.5695], ["H", "2i", 0.3968, 0.1753, 0.9632], ["P", "2i", 0.0896, 0.3853, 0.7188], ["P", "2i", 0.4404, 0.2375, 0.6645], ["O", "2i", 0.0471, 0.2532, 0.7909], ["O", "2i", 0.1046, 0.5811, 0.3929], ["O", "2i", 0.2141, 0.5729, 0.8537], ["O", "2i", 0.3451, 0.0471, 0.646], ["O", "2i", 0.4334, 0.781, 0.4494], ["O", "2i", 0.4574, 0.6406, 0.15], ["N", "2i", 0.1797, 0.9919, 0.1685], ["S", "2i", 0.2799, 0.3026, 0.1991]], "relaxed_in": "r²SCAN+rVV10", "starting_structure": "a measured one from the Crystallography Open Database"}, "ground_state": {"method": "r²SCAN+rVV10", "program": "dft", "energy_above_hull_meV_per_atom": 131, "magnetic_order": "none"}, "notes_on_the_results": {"notes": ["By Löwdin's projections, N's p orbital along the axis of Vzz holds 1.18 electrons, and the two across it 1.37 each on average. These counts move charge from anions to cations, so they compare only between sites with like neighbours, and to about 0.03 electron. In our tests an imbalance of under 0.2 electron followed the gradient poorly.", "Where the asymmetry is near 1, Vzz's sign and axis say little."]}, "run_times": {"this_property": ["r²SCAN+rVV10 single point with electric field gradients (48 atoms, 96 k-points): 18 s on 16 vCPUs (AMD EPYC).", "r²SCAN+rVV10 single point (48 atoms, 96 k-points): 23 s on 16 vCPUs (AMD EPYC).", "Together these used 11 vCPU-minutes."]}}